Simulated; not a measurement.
{"formula": "La2SnBi", "space_group": "Cmcm", "property": "optical response and colour of a metal", "method": {"name": "r²SCAN+rVV10", "program": "dft", "known_error": "In our tests on 21 metals, its reflectance near 633 nm missed the measured one by 4 percentage points in the median, but by 19 to 28 in copper, TiN and AuAl₂, and in an earlier test by 38 in VN."}, "notes": ["The spectrum is that of independent particles, without local fields or spin–orbit coupling. The free electrons' damping isn't calculated, but taken as 0.1 eV. The transitions between bands are smeared by 0.1 eV, and their lifetimes, which would smooth peaks and dips, are left out.", "A reflectance is a flat surface's at normal incidence, and the colour is that of its mirror reflection in daylight. They and ε are means over polarisations. The film is free-standing and has that mean ε, and the sunlight is AM1.5G. The sphere is far smaller than the wavelength, and a value for a range is a mean over photon energy.", "r²SCAN+rVV10 misplaces the f levels of La, so the transitions from or to them are unreliable.", "The lowest plasmon is taken as the first energy at which ε₁ rises through zero with an ε₂ under 2, or under 5 if that zero is sharp. The strongest peak of energy loss can lie far higher. Over 8 eV ε₁ often grazes zero, so the plasmon can be many eV wide, and another zero could have counted. Its energy hasn't been tested against measurement."], "structure": {"cell": {"a": 4.77, "b": 25.308, "c": 4.542}, "sites": [["La", "4c", 0, 0.0623, 0.25], ["La", "4c", 0, 0.3175, 0.25], ["Sn", "4c", 0, 0.4571, 0.25], ["Bi", "4c", 0, 0.1884, 0.25]], "relaxed_in": "r²SCAN+rVV10", "starting_structure": "a calculated one from the Alexandria database"}, "values": {"unscreened_plasma_energy_of_free_electrons_eV": 2.0, "least_unscreened_plasma_energy_over_polarisations_eV": 1.6, "polarisation_of_plasmon_and_onset": "along c", "lowest_plasmon_eV": 12.43, "interband_onset_eV": null, "reflectance_percent": {"450 nm": 41, "550 nm": 42, "633 nm": 42, "650 nm": 43}, "permittivity_at_633_nm": {"ε1": 7.5, "ε2": 14}, "interband_ε2": {"0.5 eV": 19, "0.75 eV": 16, "1 eV": 17, "1.25 eV": 11, "1.5 eV": 12, "2 eV": 13, "3 eV": 14, "5 eV": 9.8}, "colour_CIELAB": {"L*": 71, "a*": 1, "b*": 0, "C*": 1}, "sunlight_absorbed_by_an_opaque_piece_percent": 57, "daylight_through_a_10_nm_film_percent": 33, "width_of_hyperbolic_range_eV": 0.0, "absorption_of_a_small_sphere_in_water_um2_per_um3": {"400 to 700 nm": 13, "700 to 1350 nm": 5.3}, "mean_interband_ε2_from_800_to_2500_nm": 15}, "ground_state": {"method": "r²SCAN+rVV10", "program": "dft", "energy_above_hull_meV_per_atom": 26, "magnetic_order": "none"}, "notes_on_the_results": {"notes": ["The free electrons' plasma energy is 2.00 eV (1.6 along a, 1.7 along b and 2.6 along c). The plasmon is given for light polarised along c, where the crystal conducts best. That polarisation's ε₁ first rises through zero at 0.52 eV, but with an ε₂ of 18 that is too damped to count as a plasmon. The lowest zero that is sharp, or has little loss, is the plasmon at 12.43 eV.", "Up to 8 eV, the mean ε₂ of the transitions between bands has a local peak of 15 at 1.8 eV. For light polarised along c, the ε₂ of the transitions between bands is already over 1 at 0.3 eV, the lowest energy that is looked at, so no onset is given. A clear window, in which it stays under 1 just above the plasmon, is looked for only where the plasmon lies under 5 eV.", "At 633 nm, depending on the polarisation, it reflects 37% along a, 45% along b and 45% along c, a contrast of 8 points.", "The absorption of a small sphere of it in water has no strong, clear peak between 0.5 and 5 eV, but rises to 53 μm² per μm³ by 5 eV. The sphere's plasmon needs ε₁ near −3.5 and a small ε₂.", "From 3.42 eV to 3.78 eV, ε₁ is negative for one polarisation and positive for another, and that is the widest of several such stretches. But to count as hyperbolic it has to be larger in size than ε₂ in both, and no such range is 0.05 eV wide. Within that stretch it comes nearest at 3.58 eV, where ε is 1.3 + 11i along a, −1.5 + 11i along b and 1.7 + 13i along c."]}, "run_times": {"this_property": ["r²SCAN+rVV10 single point with independent-particle optics (8 atoms, 270 k-points, 173 bands, k·p interpolation between the k-points): 3.2 min on 4 vCPUs (AMD EPYC)."]}}